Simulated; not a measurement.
{"material": "amorphous Ge₂Nb₂O₉ on monolayer WSe₂", "family": "amorphous insulators on monolayer channels", "design": {"channel": "WSe2", "host": "Ge", "guest": "Nb", "share": 0.5, "nitrogen": 0}, "what": "one periodic stack of amorphous Ge₂Nb₂O₉ and monolayer WSe₂, with two interfaces", "formula": "Nb20W12Ge20H8O94Se24", "method": "A stack is periodic, with one perfect trigonal prismatic sheet of 12 formula units between the two faces of a film of the insulator. The film was melted and quenched alone by the learned potential PET-MAD, with every mass set to 25 u, and four hydrogens on each face, which extra anions balance (two H₂O in an oxide). Restraints kept it within 21 Å, the anions apart, and each hydrogen on an anion near its face. That potential, with D3's dispersion, laid the sheet on the film and set the stack's height. Then r²SCAN+rVV10 relaxed its atoms for up to about eight steps at Γ, and r²SCAN at one other k-point lined up the sheet and the film's middle by the potentials at their atoms. The insulator's edges are medians over 6 cells of the glass alone, which PET-MAD quenched and r²SCAN relaxed. They are from PBE0 with 1/ε∞ of exact exchange, in one snapshot of PET-MAD's zero-point and 300 K vibrations. The sheet is cut from the 2H crystal, as r²SCAN+rVV10 relaxes that. Its edges are the free sheet's in HSE06, each moved as spin–orbit coupling moves r²SCAN's. The code is our DFT code, but for the crystal, the spin–orbit shifts and the glass's ε∞, which are VASP's.", "check_against_measurements": {"summary": "This method failed its check, against 20 barriers for holes by photoemission on MoS₂ and WS₂ of one or more layers. A change of insulator was 1.31 eV off (root mean square), where 0.5 was allowed and predicting no change gives 1.28. The values were 1.0 eV off, and the worst, one each of TiO₂ and ZnO, 2.5 eV. Three changes of channel on silica were 0.95 eV off, against 0.57. Six conduction edges by internal photoemission were from 0.4 eV too low to 1.4 eV too high. These figures are from before hydrogen was tethered to the anions in the melt. The channel's gap, which the barrier for electrons subtracts, is unchecked, as are the density, the permittivity and the bonds.", "properties": {}}, "caveats": ["The barriers rest on the dipoles of the film's faces, which the potential and the assumed amount of hydrogen set, and the standard errors leave that out. The potential feels no long-range field, and nothing keeps a film unpolarised. So a stack's barriers are for the film's middle, between faces whose own can differ by 2 eV. An insulator that is grown on a sheet may meet it quite differently, and its screening of the sheet's gap isn't included.", "A stack has a gap if r²SCAN gives it over 0.3 eV at its one k-point. The others are averaged in, and the mean is unsound if they are the majority.", "By our own rule, a cell is partly crystallised if its cations' strongest Bragg peak is over half a perfect crystal's. Glassy ones have 0.15 to 0.4 of it, and some lie between.", "The hybrid's gaps of these glasses can miss those of real films by about 2 eV either way. Silica's is 9.9 eV against a measured 8.9 (Afanas'ev and Stesmans, 2000).", "The quick quench leaves defects in some films, such as molecules of water, or silicon with under four anions."], "this_stack": {"electron_barrier_ev": 0.223, "hole_barrier_ev": 4.243, "r2scan_gap_at_one_k_point_ev": 1.04}, "mean_of_all_stacks": {"electron_barrier_ev": -0.117, "hole_barrier_ev": 4.583, "percent_with_a_gap": 100.0}, "partly_crystallised": false, "strongest_bragg_peak_of_the_cations": 0.252, "closest_pair_across_without_hydrogen": {"atoms": "Se–O", "angstrom": 3.0}, "hydrogens_on_no_anion": 0, "oxygens_with_two_or_more_hydrogens": 0, "quench_ps": 14.7, "structure_from_learned_potential": {"lattice_angstrom": [[11.424, 0.0, 0.0], [-5.712, 9.894, 0.0], [0.0, 0.0, 27.374]], "sites_fractional": [["W", 0.1557, 0.6465, 0.0571], ["Se", 0.8228, 0.3133, 0.9973], ["Se", 0.8221, 0.3133, 0.1185], ["W", 0.323, 0.9801, 0.0579], ["Se", 0.9888, 0.6473, 0.9969], ["Se", 0.9903, 0.6467, 0.1185], ["W", 0.1556, 0.1462, 0.059], ["Se", 0.823, 0.8137, 0.9977], ["Se", 0.8226, 0.8133, 0.1191], ["W", 0.3235, 0.4816, 0.0586], ["Se", 0.9901, 0.1463, 0.9977], ["Se", 0.9888, 0.1471, 0.1193], ["W", 0.4895, 0.8133, 0.0577], ["Se", 0.1564, 0.4791, 0.9972], ["Se", 0.1559, 0.4809, 0.1181], ["W", 0.4913, 0.3134, 0.0587], ["Se", 0.1559, 0.9809, 0.9978], ["Se", 0.1568, 0.9796, 0.1193], ["W", 0.6561, 0.6468, 0.0582], ["Se", 0.3244, 0.3147, 0.9995], ["Se", 0.3237, 0.3141, 0.1193], ["W", 0.8226, 0.9801, 0.0584], ["Se", 0.4896, 0.6464, 0.9974], ["Se", 0.4901, 0.648, 0.1189], ["W", 0.6556, 0.1461, 0.058], ["Se", 0.323, 0.8139, 0.9966], ["Se", 0.3216, 0.8117, 0.1174], ["W", 0.8227, 0.4804, 0.058], ["Se", 0.4897, 0.1471, 0.9973], ["Se", 0.4891, 0.1455, 0.119], ["W", 0.9894, 0.8137, 0.0583], ["Se", 0.6563, 0.4802, 0.9974], ["Se", 0.6568, 0.4806, 0.1188], ["W", 0.9891, 0.3128, 0.058], ["Se", 0.657, 0.9803, 0.9972], ["Se", 0.6549, 0.9796, 0.1188], ["O", 0.5297, 0.4422, 0.6235], ["Ge", 0.601, 0.6477, 0.3555], ["O", 0.2818, 0.1597, 0.6324], ["O", 0.9447, 0.0059, 0.5565], ["O", 0.052, 0.6582, 0.3612], ["Nb", 0.74, 0.3428, 0.4163], ["Nb", 0.6663, 0.1307, 0.6883], ["O", 0.3098, 0.0515, 0.7869], ["O", 0.5753, 0.2721, 0.3804], ["O", 0.7157, 0.1936, 0.4501], ["O", 0.2006, 0.0791, 0.5417], ["Nb", 0.5364, 0.4051, 0.7721], ["O", 0.1349, 0.4713, 0.4133], ["O", 0.3794, 0.3029, 0.315], ["O", 0.1132, 0.9768, 0.716], ["Ge", 0.1002, 0.3703, 0.5619], ["O", 0.4946, 0.0482, 0.8523], ["O", 0.3963, 0.2836, 0.7288], ["Nb", 0.9562, 0.688, 0.5936], ["O", 0.9916, 0.3926, 0.2272], ["O", 0.8715, 0.7501, 0.5513], ["O", 0.6317, 0.5881, 0.7955], ["O", 0.05, 0.7666, 0.4574], ["Nb", 0.5627, 0.4975, 0.4628], ["O", 0.2308, 0.6412, 0.2276], ["O", 0.4076, 0.6197, 0.5151], ["O", 0.7335, 0.8781, 0.8324], ["O", 0.4354, 0.0927, 0.3065], ["Ge", 0.5229, 0.8422, 0.4126], ["O", 0.6341, 0.7936, 0.3871], ["O", 0.4436, 0.1753, 0.561], ["Ge", 0.501, 0.7507, 0.5548], ["Nb", 0.6557, 0.1779, 0.824], ["Ge", 0.1449, 0.4847, 0.2587], ["O", 0.5215, 0.1507, 0.6672], ["O", 0.6486, 0.38, 0.2873], ["O", 0.2949, 0.7919, 0.815], ["Ge", 0.3496, 0.1619, 0.5007], ["O", 0.8093, 0.5927, 0.2241], ["O", 0.6509, 0.651, 0.8992], ["O", 0.8948, 0.9465, 0.4598], ["O", 0.7796, 0.3375, 0.7023], ["O", 0.5851, 0.8281, 0.75], ["Nb", 0.2236, 0.1323, 0.7484], ["Nb", 0.0598, 0.0475, 0.421], ["O", 0.5012, 0.6988, 0.6159], ["O", 0.9599, 0.0362, 0.6535], ["O", 0.5993, 0.9494, 0.6688], ["O", 0.2327, 0.1248, 0.4503], ["O", 0.2454, 0.4071, 0.2523], ["Ge", 0.0076, 0.6096, 0.4836], ["O", 0.7807, 0.1196, 0.8234], ["O", 0.3753, 0.9356, 0.2157], ["Ge", 0.3224, 0.95, 0.8315], ["O", 0.6881, 0.3241, 0.6001], ["O", 0.6616, 0.6605, 0.492], ["Ge", 0.6297, 0.5752, 0.6645], ["O", 0.6209, 0.0839, 0.7564], ["Ge", 0.3897, 0.4437, 0.2847], ["O", 0.4054, 0.3675, 0.8228], ["O", 0.717, 0.6692, 0.3083], ["O", 0.9306, 0.3277, 0.5503], ["Ge", 0.3666, 0.7966, 0.2465], ["O", 0.0227, 0.8723, 0.627], ["O", 0.1418, 0.1621, 0.8038], ["O", 0.929, 0.4887, 0.4393], ["O", 0.4992, 0.5879, 0.6997], ["Nb", 0.7413, 0.9753, 0.7731], ["O", 0.0004, 0.5492, 0.7454], ["Nb", 0.8584, 0.5226, 0.7005], ["O", 0.6708, 0.8655, 0.5484], ["O", 0.8603, 0.3725, 0.3623], ["O", 0.3644, 0.7056, 0.4225], ["Nb", 0.9184, 0.8595, 0.6934], ["Nb", 0.1162, 0.0697, 0.5999], ["O", 0.5213, 0.5034, 0.2401], ["O", 0.5391, 0.9728, 0.3739], ["O", 0.17, 0.6292, 0.4978], ["Ge", 0.1035, 0.8034, 0.3951], ["Ge", 0.2373, 0.2939, 0.8448], ["Nb", 0.5035, 0.7517, 0.6811], ["O", 0.214, 0.9225, 0.8808], ["O", 0.3236, 0.7146, 0.6853], ["O", 0.9296, 0.5668, 0.5407], ["Ge", 0.7745, 0.2431, 0.5792], ["O", 0.4401, 0.3416, 0.5004], ["Nb", 0.6098, 0.6936, 0.8442], ["O", 0.2253, 0.5555, 0.7637], ["Nb", 0.8205, 0.8655, 0.5202], ["O", 0.117, 0.4839, 0.3194], ["O", 0.1456, 0.7668, 0.5809], ["Nb", 0.4963, 0.2601, 0.6177], ["O", 0.6556, 0.1037, 0.546], ["O", 0.6213, 0.314, 0.7922], ["Nb", 0.9919, 0.2042, 0.6761], ["O", 0.1304, 0.2212, 0.7139], ["O", 0.2775, 0.9168, 0.3911], ["O", 0.3328, 0.8109, 0.3076], ["O", 0.0854, 0.4057, 0.6771], ["O", 0.1147, 0.593, 0.8734], ["O", 0.3944, 0.8201, 0.5613], ["O", 0.6624, 0.4861, 0.7132], ["O", 0.1961, 0.419, 0.8512], ["O", 0.0483, 0.1678, 0.3877], ["O", 0.8113, 0.187, 0.6352], ["Ge", 0.0326, 0.4956, 0.3712], ["O", 0.4409, 0.5788, 0.3261], ["O", 0.8016, 0.5845, 0.638], ["Nb", 0.2783, 0.5316, 0.458], ["O", 0.2171, 0.1932, 0.8959], ["Ge", 0.3947, 0.9526, 0.345], ["O", 0.0976, 0.2487, 0.6041], ["O", 0.5735, 0.9212, 0.47], ["O", 0.1851, 0.5343, 0.5903], ["O", 0.7315, 0.7575, 0.6661], ["Nb", 0.2516, 0.6054, 0.8292], ["O", 0.6865, 0.428, 0.4631], ["O", 0.4295, 0.6648, 0.8507], ["Ge", 0.583, 0.0732, 0.4881], ["Ge", 0.6779, 0.5388, 0.2661], ["O", 0.7515, 0.3045, 0.8738], ["Ge", 0.2285, 0.6857, 0.5587], ["O", 0.3926, 0.4781, 0.4333], ["O", 0.0385, 0.9063, 0.3771], ["O", 0.5195, 0.802, 0.2334], ["O", 0.019, 0.5993, 0.6565], ["O", 0.8458, 0.1356, 0.7222], ["O", 0.1727, 0.3813, 0.5057], ["O", 0.4366, 0.0801, 0.476], ["O", 0.6221, 0.5399, 0.3944], ["Nb", 0.1423, 0.5702, 0.7023], ["Ge", 0.5096, 0.2651, 0.3225], ["O", 0.8665, 0.9309, 0.7466], ["O", 0.9038, 0.7102, 0.7233], ["H", 0.0091, 0.3987, 0.1925], ["H", 0.8514, 0.5378, 0.2275], ["H", 0.5186, 0.7196, 0.2418], ["H", 0.3911, 0.0044, 0.2398], ["H", 0.2061, 0.0019, 0.8874], ["H", 0.2617, 0.2457, 0.9249], ["H", 0.1055, 0.672, 0.8777], ["H", 0.8469, 0.3525, 0.8813]]}, "structure_after_r2scan": {"lattice_angstrom": [[11.424, 0.0, 0.0], [-5.712, 9.894, 0.0], [0.0, 0.0, 27.374]], "sites_fractional": [["W", 0.1647, 0.6433, 0.057], ["Se", 0.8331, 0.3114, 0.997], ["Se", 0.8313, 0.3106, 0.1179], ["W", 0.3322, 0.978, 0.0575], ["Se", 0.9987, 0.6451, 0.9962], ["Se", 0.9997, 0.6444, 0.1187], ["W", 0.1644, 0.1433, 0.0584], ["Se", 0.8323, 0.811, 0.9969], ["Se", 0.832, 0.8109, 0.1188], ["W", 0.3326, 0.4796, 0.0583], ["Se", 0.9992, 0.1439, 0.9967], ["Se", 0.9983, 0.144, 0.1192], ["W", 0.4996, 0.8108, 0.0573], ["Se", 0.1661, 0.477, 0.9963], ["Se", 0.1653, 0.4782, 0.1186], ["W", 0.5012, 0.3107, 0.0581], ["Se", 0.1651, 0.9781, 0.9969], ["Se", 0.1659, 0.9772, 0.1191], ["W", 0.6651, 0.6438, 0.0577], ["Se", 0.3339, 0.3126, 0.9991], ["Se", 0.3332, 0.3113, 0.119], ["W", 0.8322, 0.978, 0.0577], ["Se", 0.4986, 0.6438, 0.9966], ["Se", 0.4997, 0.6455, 0.1191], ["W", 0.6644, 0.1429, 0.0573], ["Se", 0.3323, 0.811, 0.9962], ["Se", 0.3319, 0.8095, 0.1174], ["W", 0.8324, 0.479, 0.0575], ["Se", 0.4986, 0.1441, 0.9962], ["Se", 0.4989, 0.143, 0.119], ["W", 0.9992, 0.8111, 0.0579], ["Se", 0.6656, 0.4778, 0.9964], ["Se", 0.666, 0.4777, 0.1189], ["W", 0.9999, 0.3106, 0.0576], ["Se", 0.6661, 0.9774, 0.9961], ["Se", 0.665, 0.9773, 0.1186], ["O", 0.5299, 0.4459, 0.6234], ["Ge", 0.6015, 0.6448, 0.3578], ["O", 0.2813, 0.1656, 0.6324], ["O", 0.9461, 0.0062, 0.5563], ["O", 0.0513, 0.6561, 0.3622], ["Nb", 0.7366, 0.3432, 0.4172], ["Nb", 0.6642, 0.1355, 0.6879], ["O", 0.3071, 0.0501, 0.7836], ["O", 0.574, 0.2724, 0.3803], ["O", 0.7154, 0.193, 0.4498], ["O", 0.199, 0.0751, 0.5428], ["Nb", 0.5375, 0.4104, 0.7725], ["O", 0.1312, 0.4709, 0.4146], ["O", 0.3805, 0.3052, 0.3148], ["O", 0.1117, 0.9839, 0.7143], ["Ge", 0.0987, 0.3743, 0.5623], ["O", 0.4883, 0.0407, 0.8481], ["O", 0.3967, 0.2916, 0.7285], ["Nb", 0.9585, 0.6908, 0.595], ["O", 0.9826, 0.3686, 0.2308], ["O", 0.8743, 0.7533, 0.5526], ["O", 0.6261, 0.5922, 0.7956], ["O", 0.0527, 0.7678, 0.4581], ["Nb", 0.5612, 0.4977, 0.4657], ["O", 0.2032, 0.6334, 0.2285], ["O", 0.4103, 0.6188, 0.5149], ["O", 0.7336, 0.8902, 0.8322], ["O", 0.4322, 0.0908, 0.3069], ["Ge", 0.5221, 0.8408, 0.4128], ["O", 0.634, 0.7905, 0.3898], ["O", 0.4415, 0.1721, 0.5619], ["Ge", 0.5026, 0.753, 0.5535], ["Nb", 0.6506, 0.1815, 0.8249], ["Ge", 0.1374, 0.4765, 0.2583], ["O", 0.5184, 0.1564, 0.6679], ["O", 0.6481, 0.3779, 0.287], ["O", 0.292, 0.7878, 0.8082], ["Ge", 0.3496, 0.1614, 0.5019], ["O", 0.8159, 0.6006, 0.227], ["O", 0.6558, 0.6636, 0.8982], ["O", 0.8952, 0.944, 0.46], ["O", 0.7795, 0.3426, 0.7015], ["O", 0.5865, 0.834, 0.749], ["Nb", 0.225, 0.1382, 0.7476], ["Nb", 0.0611, 0.0452, 0.4216], ["O", 0.5007, 0.7035, 0.6152], ["O", 0.9569, 0.0386, 0.6533], ["O", 0.598, 0.9548, 0.668], ["O", 0.2331, 0.1231, 0.4517], ["O", 0.2526, 0.4168, 0.2514], ["Ge", 0.0071, 0.6102, 0.4844], ["O", 0.7812, 0.1317, 0.8222], ["O", 0.3266, 0.9228, 0.2159], ["Ge", 0.3174, 0.9434, 0.8269], ["O", 0.6858, 0.3279, 0.5998], ["O", 0.6662, 0.6635, 0.4941], ["Ge", 0.6314, 0.5797, 0.6643], ["O", 0.6195, 0.0857, 0.7555], ["Ge", 0.3931, 0.4485, 0.2851], ["O", 0.4061, 0.3629, 0.8231], ["O", 0.7192, 0.6648, 0.312], ["O", 0.9297, 0.3324, 0.5503], ["Ge", 0.3399, 0.792, 0.2437], ["O", 0.0246, 0.8762, 0.6273], ["O", 0.143, 0.1651, 0.803], ["O", 0.9227, 0.4872, 0.4419], ["O", 0.5005, 0.5932, 0.6992], ["Nb", 0.7405, 0.984, 0.7729], ["O", 0.0022, 0.5569, 0.7453], ["Nb", 0.8588, 0.5278, 0.7012], ["O", 0.6723, 0.8691, 0.5484], ["O", 0.8587, 0.3733, 0.3639], ["O", 0.363, 0.7043, 0.4232], ["Nb", 0.9176, 0.8647, 0.694], ["Nb", 0.1129, 0.0703, 0.5997], ["O", 0.526, 0.5091, 0.2415], ["O", 0.5382, 0.9689, 0.3731], ["O", 0.1693, 0.6289, 0.4986], ["Ge", 0.1056, 0.8027, 0.3956], ["Ge", 0.2389, 0.292, 0.846], ["Nb", 0.5049, 0.7564, 0.6805], ["O", 0.205, 0.9077, 0.8754], ["O", 0.3241, 0.7178, 0.6854], ["O", 0.9325, 0.5705, 0.5423], ["Ge", 0.7728, 0.2479, 0.5791], ["O", 0.4352, 0.3414, 0.5031], ["Nb", 0.6112, 0.7044, 0.8439], ["O", 0.2216, 0.5496, 0.7629], ["Nb", 0.8195, 0.8638, 0.52], ["O", 0.1158, 0.477, 0.32], ["O", 0.1485, 0.7718, 0.5818], ["Nb", 0.491, 0.2619, 0.6181], ["O", 0.6558, 0.1066, 0.5461], ["O", 0.6269, 0.3207, 0.7908], ["Nb", 0.9906, 0.2083, 0.6753], ["O", 0.1282, 0.2246, 0.7132], ["O", 0.2798, 0.9137, 0.3918], ["O", 0.3293, 0.8076, 0.307], ["O", 0.0804, 0.4093, 0.6767], ["O", 0.1185, 0.6003, 0.8721], ["O", 0.3954, 0.8219, 0.5594], ["O", 0.663, 0.4916, 0.7135], ["O", 0.2011, 0.4202, 0.8499], ["O", 0.0504, 0.1663, 0.3889], ["O", 0.8099, 0.1909, 0.6349], ["Ge", 0.0321, 0.4934, 0.3704], ["O", 0.4419, 0.5774, 0.329], ["O", 0.8005, 0.5899, 0.6389], ["Nb", 0.2773, 0.5305, 0.458], ["O", 0.2182, 0.1895, 0.896], ["Ge", 0.3938, 0.9494, 0.3441], ["O", 0.0943, 0.2513, 0.604], ["O", 0.5713, 0.9209, 0.4703], ["O", 0.1851, 0.5377, 0.5909], ["O", 0.7311, 0.7632, 0.6658], ["Nb", 0.2506, 0.6046, 0.829], ["O", 0.6781, 0.4211, 0.466], ["O", 0.4297, 0.6722, 0.8505], ["Ge", 0.5834, 0.0742, 0.488], ["Ge", 0.6809, 0.5396, 0.2673], ["O", 0.726, 0.2946, 0.8788], ["Ge", 0.229, 0.6889, 0.559], ["O", 0.3918, 0.4764, 0.434], ["O", 0.0418, 0.9063, 0.377], ["O", 0.493, 0.8047, 0.2257], ["O", 0.017, 0.6024, 0.6563], ["O", 0.844, 0.1401, 0.7212], ["O", 0.1725, 0.3827, 0.5066], ["O", 0.4379, 0.0823, 0.4761], ["O", 0.6233, 0.5387, 0.3981], ["Nb", 0.1439, 0.5738, 0.7032], ["Ge", 0.5083, 0.264, 0.3219], ["O", 0.8654, 0.9371, 0.7461], ["O", 0.9026, 0.7158, 0.7246], ["H", 0.9887, 0.3703, 0.1955], ["H", 0.8488, 0.5375, 0.2241], ["H", 0.4944, 0.721, 0.2282], ["H", 0.3468, 0.9931, 0.2398], ["H", 0.1977, 0.9848, 0.8862], ["H", 0.2619, 0.2392, 0.9258], ["H", 0.1115, 0.6796, 0.8793], ["H", 0.8064, 0.3375, 0.8987]]}, "definitions": "The barrier for holes is the channel's valence edge less the insulator's, and that for electrons is the insulator's conduction edge less the channel's. By our own rule, the glass's valence edge passes over one filled level for every 20 anions, which in oxides usually puts it 0.2 to 0.7 eV under the highest, and with nitrogen can put it further. Its conduction edge passes over up to as many empty levels that are spread over fewer than ten atoms.", "run_times": ["r²SCAN and HSE06 on the channel in our DFT code, 2 runs (3 to 12 atoms): 24 to 45 s each on 16 vCPUs (AMD EPYC, Intel Xeon).", "melt, quench and vibrations of the glass with PET-MAD, 6 runs (104 atoms): 2,745 to 3,048 s each on 4 vCPUs (AMD EPYC).", "r²SCAN relaxation of the glass in our DFT code, 6 runs (104 atoms): 294 to 513 s each on 16 vCPUs (AMD EPYC, Intel Xeon).", "levels of the glass in our DFT code, once with HSE06 and twice with dielectric-dependent PBE0, 6 runs (104 atoms): 344 to 801 s each on 16 vCPUs (AMD EPYC).", "melt and quench of the film with PET-MAD, 16 runs (142 atoms): 1,594 to 2,829 s each on 4 vCPUs (AMD EPYC).", "relaxation of the sheet on the film with PET-MAD and D3, 16 runs (178 atoms): 374 to 733 s each on 4 vCPUs (AMD EPYC).", "r²SCAN+rVV10 relaxation of the stack in our DFT code, 16 runs (178 atoms): 95 to 278 s each on 16 vCPUs (AMD EPYC, Intel Xeon)."]}